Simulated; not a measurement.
{"formula": "MgH4C4O6", "space_group": "I222", "property": "effective masses", "method": {"name": "r²SCAN without spin–orbit coupling or phonons, as the bare bands' conductivity masses, averaged over each edge's carriers at 300 K", "program": "The DFT code and BoltzTraP2 26.3.1"}, "notes": ["A carrier's mass is the harmonic mean over directions.", "The distance to the next band is the least at one k-point, among the states within 0.1 eV of the edge.", "A density-of-states mass gives the effective density of states at 300 K, and can lie under the conductivity mass where a band isn't parabolic.", "Coordinates of k are in the reciprocal axes of the conventional cell.", "The remaining notes are on the crystal's structure and ground state.", "Another structure of this formula may hold other molecules, as an isomer does, and then isn't a form of the same compound.", "The gap in r²SCAN is typically 20 to 30% too narrow, by our tests."], "caution": "Some of these results are doubtful; see the notes after them.", "structure": {"cell": {"a": 5.014, "b": 9.224, "c": 11.443}, "sites": [["Mg", "4i", 0, 0, 0.2143], ["H", "8k", 0.1712, 0.3632, 0.0775], ["H", "8k", 0.13, 0.3402, 0.6188], ["C", "8k", 0.0478, 0.2673, 0.0639], ["C", "8k", 0.195, 0.2774, 0.8571], ["O", "8k", 0.192, 0.1372, 0.0895], ["O", "8k", 0.1977, 0.1014, 0.3466], ["O", "8k", 0.2194, 0.3392, 0.3117]], "relaxed_in": "r²SCAN", "starting_structure": "a measured one from the Crystallography Open Database"}, "values": {"electron_mass_mₑ": 3.9, "electron_masses_by_direction_mₑ": {"along a": 2.4, "along c": 4.4, "along b": 7.1}, "electron_density_of_states_mass_mₑ": 5.1, "effective_density_of_conduction_states_at_300_K_per_cm3": 2.9e+20, "conduction_bottom_at": "near k = (0.38, 0, 1)", "distance_to_the_next_conduction_band_eV": 0.12, "hole_mass_mₑ": 4.0, "hole_masses_by_direction_mₑ": {"along b": 3.4, "along a": 4.0, "along c": 4.7}, "hole_density_of_states_mass_mₑ": 3.5, "effective_density_of_valence_states_at_300_K_per_cm3": 1.7e+20, "valence_top_at": "Γ", "distance_to_the_next_valence_band_eV": 0.16}, "ground_state": {"method": "r²SCAN", "program": "dft", "energy_above_hull_meV_per_atom": 146, "magnetic_order": "none"}, "notes_on_the_results": {"notes": ["The remaining notes are on the crystal's structure and ground state.", "Its volume ends 7% smaller than in the measured structure from which it began, which is beyond the usual error.", "Another structure of this formula, a measured one (COD 4504376) in space group C2/c, lies 9 meV per atom below the crystal."], "on_the_method": {"known_error": "We have no test on bands as narrow as its electrons' and holes', whose masses depend strongly on the functional, and whose real carriers often hop as small polarons."}}, "run_times": {"this_property": ["r²SCAN single point with band energies, 4 runs (30 atoms, 45 k-points): from 11 s (bands at 51 k-points) to 33 s (bands at 320 k-points) on 16 vCPUs (AMD EPYC), summing to 96 s.", "BoltzTraP2, band interpolation and Boltzmann transport (30 atoms, 4 bands, 224 irreducible k-points): 3 s on 4 vCPUs (AMD EPYC).", "Together these used 26 vCPU-minutes."]}}